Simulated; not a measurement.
{"formula": "Zn2TeSe", "space_group": "I-42d", "property": "point defect", "of": {"defect": "Al on Zn's site"}, "method": {"name": "r²SCAN+rVV10 supercell at one k-point, searched from several starting structures in PBEsol, corrected for its size, and set against HSE06's band edges", "program": "VASP 6.6.1, with our DFT code for the band edges and the permittivity, and pydefect 0.10.1 for the correction", "known_error": "Twenty donors' levels were 0.15 eV from measured ones on average, but the seven deeper than 0.1 eV were 0.4 off and the worst 1.4; formation energies were 0.5 eV off for Schottky and Frenkel pairs, nearly all in halides, and a like calculation of neutral oxygen vacancies was 0.8 eV off."}, "notes": ["Charges from +1 to −1 were calculated, in a supercell of 48 atoms whose images lie 11.0 Å apart. There, at one mean-value k-point, away from Γ, VASP relaxed ten defect structures with PBEsol, and then, with r²SCAN+rVV10, the best at each charge that the defect held. A relaxation stops, often at its first step in the second functional, once it is predicted to gain under 4 meV more in the first or 8 meV in the second, and that gain is counted. One that runs out of steps may have up to 50 meV left. The size correction (after Kumagai and Oba) uses a static permittivity of 10.0.", "Only the nearest neighbours are listed, so longer bonds may be left out.", "The remaining notes are on the crystal's structure and ground state.", "The gap in r²SCAN+rVV10 is typically 20 to 30% too narrow, by our tests.", "With spin–orbit coupling a gap in r²SCAN+rVV10 is usually too narrow, so it needn't be nearer the real one than the gap without."], "values": {"host_band_gap_eV": 2.28, "stable_charges": [1, 0], "transition_levels": [{"charges": "+1/0", "above_valence_band_eV": 2.27, "below_conduction_band_eV": 0.02, "kind": "shallow donor"}], "formation_energy_with_fermi_level_at_valence_band_top_eV": {"+1": -0.96, "0": 1.3, "-1": 3.66}, "formation_energy_with_fermi_level_in_mid_gap_eV": 0.18, "growth_for_these_energies": {"favours_the_defect": "most", "chemical_potentials_from_elements_at_0_K_eV": {"Al": -0.1, "Zn": 0.0}, "in_equilibrium_with": ["the phases into which the crystal would decompose, in its place", "elemental Zn", "solid ZnSe from the Materials Project", "solid ZnAl₂Se₄ from the Materials Project"]}}, "structure": {"cell": {"a": 5.861, "c": 11.712}, "sites": [["Zn", "8d", 0.274, 0.25, 0.125], ["Te", "4a", 0, 0, 0], ["Se", "4b", 0, 0, 0.5]], "relaxed_in": "r²SCAN+rVV10", "starting_structure": "a calculated one from the Alexandria database"}, "ground_state": {"method": "r²SCAN+rVV10", "program": "our DFT code", "energy_above_hull_meV_per_atom": 14, "magnetic_order": "none"}, "notes_on_the_results": {"notes": ["Aligned by the mean electrostatic potential, HSE06's valence-band top lies 0.28 eV below r²SCAN+rVV10's, and its conduction-band bottom 0.24 eV above r²SCAN+rVV10's, whose gap is 1.77 eV with the supercell's settings. These values leave out spin–orbit coupling, which narrows the ground state's gap by 0.19 eV. Unless it is said below, a deep level stays put while those edges move, so its depth changes by that edge's shift.", "The level (+1/0) is shallow: no deeper state of its electron was found by a search that began in PBEsol, and a hydrogen-like model with a calculated band mass of 0.13 free-electron masses binds it by roughly 0.018 eV. No negative state was found to be stable in the gap (though the crossing (+1/−1) lies only 0.03 eV inside the conduction band).", "At a charge of +1, it has 2 Se at 2.42 Å and 2 Te at 2.61 Å, where Zn had 2 Se at 2.46 Å and 2 Te at 2.62 Å.", "At a charge of −1 it or the atoms near it can rearrange, but the best such structure that was found misses being stable by 0.08 eV where it comes nearest: it has 1 Zn at 2.41 Å, 2 Se at 2.50 Å and 2 Te at 2.71 to 2.93 Å, where Zn had 2 Se at 2.46 Å and 2 Te at 2.62 Å, and lies 0.6 Å off the site, and one Zn atom has moved 1.4 Å towards the defect's site.", "These energies put the crystal 14 meV per atom above its competing phases of other formulas, which is within the functional's error, so it is taken as level with them, which narrows the chemical potentials' range or fixes them.", "With the Fermi level less than 0.96 eV above the valence-band top its energy is below zero, so it would form until it had pushed the Fermi level back.", "The remaining notes are on the crystal's structure and ground state.", "An estimate puts this formula's other structure higher. It rests on a stored DFT result in our DFT code's r²SCAN, shifted by a fit to the scale of our DFT code's r²SCAN+rVV10. Only the shift depends on a structure that a learned potential relaxed."]}, "run_times": {"this_property": ["Our DFT code, r²SCAN single point, 2 runs (8 atoms): 8 s (75 k-points) and 12 s (200 k-points) on 4 vCPUs (AMD EPYC).", "Our DFT code, r²SCAN single point with band energies, 3 runs (8 atoms): from 9 s (75 k-points, bands at 13 k-points) to 35 s (75 k-points, bands at 49 k-points) on 4 vCPUs, summing to 61 s.", "Our DFT code, HSE06 single point with band energies (8 atoms, 75 k-points, bands at 1 k-point): 37 s on 16 vCPUs (AMD EPYC).", "Our DFT code, r²SCAN DFPT Γ-point phonons, permittivity and Born charges with their ground state (8 atoms, 75 k-points, 7×7×7 k-mesh for the density and further k-points of its own for the field's response): 44 s on 16 vCPUs (AMD EPYC).", "pydefect, finite-size charge corrections, 12 runs: 2 to 3 s each on 4 vCPUs, summing to 26 s.", "Its runs, timed or not, include those on the perfect crystal, and any on an element, but not those behind its hull of competing phases."]}}